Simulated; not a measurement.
{"formula": "Pd8In2Al", "space_group": "Immm", "property": "relaxed structure and formation energy", "method": {"name": "r²SCAN", "program": "dft", "known_error": "On alloys and other crystals with few anions or none in our tests, it missed measured formation enthalpies by 0.05 eV per atom and volumes by 1.5% on average. Its competing phases and elements may have used any of our builds. Put on one zero, their energies agreed within 0.13 meV per atom in nine of ten, but about one magnetic run in fifty ended in another state."}, "notes": ["A learned potential took the relaxation's first steps, and DFT finished it. No distortion of lower symmetry was looked for, except any that an order of spins or orbitals brings, so the crystal may be unstable against one.", "The hull is built from a list of measured and predicted phases of these elements, in the same method. Most of those were relaxed by a learned potential and then loosely by DFT, which in a few left the potential's cell as it was.", "In our tests the cohesive energies of 22 transition metals missed by 0.4 eV per atom on average, and a compound carries its elements' errors in proportion.", "The states at the Fermi level are averaged over about 0.1 eV.", "A label such as Pd1 counts that element's sites, in the structure's order.", "The formation energy is relative to fcc Pd (ferromagnetic in r²SCAN, unlike the real metal; the moments lower that metal by about 10 meV per Pd atom), tetragonal In and fcc Al.", "Our list of phases has no other structure of this formula, so none was compared."], "structure": {"cell": {"a": 4.496, "b": 5.942, "c": 13.269}, "sites": [["Pd", "4g", 0, 0.2546, 0], ["Pd", "4i", 0, 0, 0.1741], ["Pd", "8l", 0, 0.2398, 0.359], ["In", "4j", 0.5, 0, 0.3163], ["Al", "2b", 0, 0.5, 0.5]], "relaxed_in": "r²SCAN", "before_relaxation": {"source": "a calculated one from the Alexandria database", "space_group": "Immm", "cell": {"a": 4.541, "b": 5.982, "c": 13.437}, "sites": [["Pd", "4g", 0, 0.2549, 0], ["Pd", "4i", 0, 0, 0.1743], ["Pd", "8l", 0, 0.2392, 0.3597], ["In", "4j", 0.5, 0, 0.3153], ["Al", "2b", 0, 0.5, 0.5]]}}, "values": {"formation_energy_eV_per_atom": -0.512, "energy_above_hull_meV_per_atom": 79, "cohesive_energy_eV_per_atom": 4.26, "band_gap_eV": 0.0, "states_at_fermi_level_per_eV_per_atom": 0.29, "unenhanced_sommerfeld_coefficient_mJ_per_K2_per_mol_of_atoms": 0.69, "density_g_per_cm3": 10.38, "volume_Å3_per_atom": 16.11, "magnetic_order": "none", "dimensions_of_bonding": 3, "is_polar": false, "nearest_neighbours_Å": {"Pd–Al": 2.43, "Pd–In": 2.72, "Pd–Pd": 2.76}, "neighbours": {"Pd1": "2 Al at 2.71 Å, 8 Pd at 2.76 to 3.03 Å and 2 In at 2.84 Å", "Pd2": "8 Pd (6 at 2.76 and 2 at 2.84 Å) and 4 In (2 at 2.93 and 2 at 2.97 Å)", "Pd3": "1 Al at 2.43 Å, 3 In (2 at 2.72 and 1 at 2.79 Å) and 6 Pd at 2.76 to 2.93 Å", "In": "12 Pd at 2.72 to 2.97 Å [anticuboctahedron]", "Al": "8 Pd (4 at 2.43 and 4 at 2.71 Å) [cube]"}, "lowest_mixture_of_other_formulas": [{"formula": "Pd3In", "space_group": "I4/mmm", "share_of_atoms": 0.727, "formation_energy_eV_per_atom": -0.503, "structure_is_from": "the Materials Project"}, {"formula": "Pd2Al", "space_group": "Pnma", "share_of_atoms": 0.273, "formation_energy_eV_per_atom": -0.828, "structure_is_from": "the Materials Project"}], "energy_above_that_mixture_meV_per_atom": 79}, "notes_on_the_results": {"notes": ["No lower state came from starting with parallel spins."]}, "run_times": {"relaxation_and_ground_state": ["The learned potential PET-MAD, first guess at the structure, which DFT may not use (11 atoms): 11 s on 4 vCPUs (AMD EPYC).", "r²SCAN single point, 5 runs (11 atoms): from 14 s (48 k-points, spin-polarised) to 39 s (480 k-points) on 4 vCPUs (Intel Xeon), summing to 2.1 min.", "r²SCAN relaxation (11 atoms, 240 k-points, 5 steps): 5 s on 16 vCPUs (AMD EPYC).", "r²SCAN single point with band energies (11 atoms, 243 k-points, bands at 220 k-points): 23 s on 16 vCPUs (Intel Xeon).", "Together these used 17 vCPU-minutes."]}}